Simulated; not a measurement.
{"formula": "PbIF", "space_group": "P4/nmm", "property": "relaxed structure and formation energy", "method": {"name": "r²SCAN+rVV10", "program": "dft", "known_error": "On layered crystals in our tests, it missed measured formation enthalpies by 0.08 eV per atom and volumes by 1.9% on average; but in 131 F-rich crystals, r²SCAN+rVV10, mostly without a U, made every volume smaller than the measured one, by 6% on average. Its competing phases and elements may have used any of our builds. Put on one zero, their energies agreed within 0.13 meV per atom in nine of ten, but about one magnetic run in fifty ended in another state."}, "notes": ["A learned potential took the relaxation's first steps, and DFT finished it. No distortion of lower symmetry was looked for, except any that an order of spins or orbitals brings, so the crystal may be unstable against one.", "The values with spin–orbit coupling rest on a further run, with no atom moved. All the others leave it out. In our tests on four compounds of Pb, formation energies lay 0.12 eV per atom below measured enthalpies on average without the coupling, and 0.03 below with it.", "The hull is built from a list of measured and predicted phases of these elements, in the same method. Most of those were relaxed by a learned potential and then loosely by DFT, which in a few left the potential's cell as it was.", "Without spin–orbit coupling, which lowers free atoms of Tl, Pb, Bi and Po, the cohesive energy is too high.", "The formation energy is relative to fcc Pb, solid I₂ and F₂ molecules.", "Our list of phases has no other structure of this formula, so none was compared.", "Without spin–orbit coupling, the gap in r²SCAN+rVV10 of a halide of Tl or Pb is typically about 10% too narrow.", "With spin–orbit coupling a gap in r²SCAN+rVV10 is usually too narrow, so it needn't be nearer the real one than the gap without."], "structure": {"origin_choice": 2, "cell": {"a": 4.21, "c": 8.906}, "sites": [["Pb", "2c", 0.25, 0.25, 0.1607], ["I", "2c", 0.25, 0.25, 0.6654], ["F", "2a", 0.75, 0.25, 0]], "relaxed_in": "r²SCAN+rVV10", "before_relaxation": {"source": "a measured one from the Crystallography Open Database", "space_group": "P4/nmm", "origin_choice": 2, "cell": {"a": 4.237, "c": 8.8}, "sites": [["Pb", "2c", 0.25, 0.25, 0.1639], ["I", "2c", 0.25, 0.25, 0.663], ["F", "2a", 0.75, 0.25, 0]]}}, "values": {"formation_energy_eV_per_atom": -1.685, "energy_above_hull_meV_per_atom": 0, "cohesive_energy_eV_per_atom": 3.5, "band_gap_eV": 2.14, "gap_is_direct": true, "least_direct_gap_eV": 2.14, "density_g_per_cm3": 7.43, "volume_Å3_per_atom": 26.3, "magnetic_order": "none", "formation_energy_with_spin_orbit_eV_per_atom": -1.573, "band_gap_with_spin_orbit_eV": 1.77, "least_direct_gap_with_spin_orbit_eV": 1.77, "dimensions_of_bonding": 2, "is_polar": false, "nearest_neighbours_Å": {"Pb–F": 2.55, "Pb–I": 3.36}, "neighbours": {"Pb": "4 F at 2.55 Å and 4 I at 3.36 Å [PbF₄I₄ square antiprism]", "I": "4 Pb at 3.36 Å", "F": "4 Pb at 2.55 Å"}, "lowest_mixture_of_other_formulas": [{"formula": "Pb3IF5", "space_group": "P4_2/mnm", "share_of_atoms": 0.6, "formation_energy_eV_per_atom": -2.295, "structure_is_by_analogy": true}, {"formula": "PbI2", "space_group": "P6_3mc", "share_of_atoms": 0.4, "formation_energy_eV_per_atom": -0.732, "structure_is_from": "the Materials Project"}], "energy_above_that_mixture_meV_per_atom": -15}, "measured": ["Measured at an unlisted temperature: a = 4.237 Å and c = 8.800 Å (Weil and Kubel, Acta Crystallographica E, 2001; COD 2200401). The relaxed volume is 0.1% smaller. In the measured cell, the relaxed fractional coordinates put every atom within 0.03 Å of its measured place.", "Measured: volume 26.33 Å³/atom (293 K, diffraction)."], "notes_on_the_results": {"notes": ["Through its 4 I and 4 F, Pb shares faces with 4 Pb, edges with 4 Pb, and corners with 4 Pb.", "The strongest bonds, judged by their lengths, form layers, and the shortest contact between those is I–I at 4.19 Å.", "The relaxed crystal is itself among the listed phases, one from the Materials Project, and the Materials Project or the COD lists a sample in its space group.", "No moments survive from a start with parallel spins.", "The band gap is direct, at Z."]}, "run_times": {"relaxation_and_ground_state": ["r²SCAN+rVV10 single point, 2 runs (6 atoms): 6 s (75 k-points) and 8 s (64 k-points, spin-polarised) on 4 vCPUs (AMD EPYC).", "r²SCAN+rVV10 relaxation (6 atoms, 64 k-points, 6 steps): 10 s on 4 vCPUs (AMD EPYC).", "r²SCAN+rVV10 relaxation (6 atoms, 294 k-points, 5 steps): 8 s on 16 vCPUs (AMD EPYC).", "r²SCAN+rVV10 single point with band energies, 2 runs (6 atoms, 64 k-points): 7 s (bands at 11 k-points) and 10 s (bands at 64 k-points) on 4 vCPUs (AMD EPYC).", "r²SCAN+rVV10+SOC single point with band energies (6 atoms, 75 k-points, bands at 10 k-points): 10 s on 4 vCPUs (AMD EPYC).", "r²SCAN+rVV10+SOC single point with band energies (6 atoms, 75 k-points, with a search for the band edges over many further k-points): 6 s on 16 vCPUs (AMD EPYC).", "Together these used 7.1 vCPU-minutes."]}}